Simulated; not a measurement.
{"formula": "WSe2", "space_group": "P6_3/mmc", "property": "a dopant's or impurity's charge states, levels and formation energy", "of": {"defect": "interstitial O"}, "series": ["Guests between the atoms in WSe2 (P6_3/mmc)", "O between the atoms in different crystals"], "results": {"r²SCAN+rVV10": {"method": {"name": "r²SCAN+rVV10 supercell at one k-point, searched from several starting structures in PBEsol, corrected for its size, and set against HSE06's band edges, with the energies of the states that are stable or nearly so from a larger supercell of 114 atoms at four k-points", "program": "VASP 6.6.1 for the supercells and the alignment of the band edges, and our DFT code for the host's permittivities, gap in HSE06 and competing phases, with our own scripts for the search, the relaxations and the size correction", "known_error": "As it's run here, against 10 measured levels of interstitials (all in Si or Ge), this method was 0.08 eV off on average, or 7% of the gap (18% at worst), where guessing mid-gap is 27% off. Any that it didn't find in the gap (2) count as at its edge. That passed our mark. The tests of the method as it's run here weren't blind: the calculation, and our rules for which values count, were refined after results on those cases had been seen, though nothing was fitted to them. Formation energies were checked only for 8 interstitial 3d metals in Si, and were 0.43 eV (16%) from measured ones on average, and mostly too low.", "formation_energies": "They are VASP's, all lowered by 0.01 eV, which is our DFT code's difference from it on single points at a charge of 0, each with its own elements. That is because VASP's PAW files here are lighter."}, "values": {"host_band_gap_in_HSE06_eV": 1.5, "stable_charges": [0], "further_charges_may_be_stable": true, "transition_levels": [], "formation_energy_with_fermi_level_at_valence_band_top_eV": {"0": 2.15, "-1": 3.85, "-2": 5.86}, "formation_energy_with_fermi_level_in_mid_gap_eV": 2.15, "growth_for_these_energies": {"favours_the_defect": "most", "chemical_potentials_from_elements_at_0_K_eV": {"O": -2.5}, "in_equilibrium_with": ["elemental Se", "solid W₁₇O₄₇ from the Materials Project"]}}, "bader_charges": {"method": "Bader's partition of r²SCAN+rVV10's density in our DFT code, on VASP's structures and spins, in units of e. They are usually much smaller than formal charges.", "by_the_cell's_charge": {"0": {"guest": -1.19, "nearest_neighbours": [{"element": "W", "count": 3, "mean_charge": 1.46, "in_the_perfect_crystal": 1.17}]}}}, "second_code": {"method": "Our DFT code repeated the stable states in r²SCAN+rVV10 as single points on VASP's structures and spins, with its own PAW files and its own energies of the elements. It then searched each for a lower electronic state, with the spin free and the atoms held. The structures, the band edges, any change in a larger supercell and any hydrogen-like estimate are taken from the first calculation, so those aren't checked.", "formation_energy_from_the_elements_in_mid_gap": {"VASP_eV": -0.34, "dft_eV": -0.35, "difference_as_percent": -2.6}, "search_by_charge": {"0": "It found no state more than 0.05 eV lower."}}}, "HSE06": {"method": {"name": "HSE06 supercell at one k-point, with the atoms relaxed from where r²SCAN+rVV10 left them after a search in PBEsol, and corrected for its size, with r²SCAN+rVV10's changes of energy in a larger supercell of 114 atoms at four k-points", "program": "Our DFT code, after the semilocal runs in VASP 6.6.1, with our own scripts for the search, the relaxations and the size correction", "known_error": "As it's run here, against 9 measured levels of interstitials (all in Si or Ge), this method was 0.13 eV off on average, or 12% of the gap (28% at worst), where guessing mid-gap is 26% off. Any that it didn't find in the gap (2) count as at its edge. That missed our pass mark, since it lacked over a fifth of the levels. It gave no value for 1 more. The tests of the method as it's run here weren't blind: the calculation, and our rules for which values count, were refined after results on those cases had been seen, though nothing was fitted to them."}, "values": {"host_band_gap_eV": 1.51, "stable_charges": [0], "further_charges_may_be_stable": true, "transition_levels": []}}, "DD-RSH-CAM": {"method": {"name": "DD-RSH-CAM supercell at one k-point, with the atoms relaxed from where r²SCAN+rVV10 left them after a search in PBEsol, and corrected for its size, with r²SCAN+rVV10's changes of energy in a larger supercell of 114 atoms at four k-points", "program": "Our DFT code, after the semilocal runs in VASP 6.6.1, with our own scripts for the search, the relaxations and the size correction", "known_error": "As it's run here, against 9 measured levels of interstitials (all in Si or Ge), this method was 0.23 eV off on average, or 20% of the gap (54% at worst), and mostly too high, where guessing mid-gap is 26% off. Any that it didn't find in the gap (2) count as at its edge. That missed our pass mark, since it lacked over a fifth of the levels. It gave no value for 1 more. The tests of the method as it's run here weren't blind: the calculation, and our rules for which values count, were refined after results on those cases had been seen, though nothing was fitted to them."}, "values": {"host_band_gap_eV": 1.51, "stable_charges": [0], "further_charges_may_be_stable": true, "transition_levels": []}}}, "agreement": "The functionals r²SCAN+rVV10, HSE06 and DD-RSH-CAM agree that this defect stays neutral, with no donor or acceptor level. Further charges may be stable in each. These results aren't independent: the hybrids start from r²SCAN+rVV10's structures and spins, or from each other's, and try no other charge, and r²SCAN+rVV10 takes HSE06's band edges.", "formation_energy_from_the_elements_in_mid_gap": {"about": "The guest comes from its element at 0 K, and any atom that it replaces returns to its own, so no compound limits their chemical potentials. The Fermi level is in the middle of HSE06's gap, and each method has its own lowest charge there. The elements have r²SCAN's structures and magnetic orders in each method, but for weak moments and moves worth under 0.05 eV, and any change that r²SCAN found in a larger supercell is added in each. Unless it's noted otherwise, the r²SCAN and rev-vdW-DF2 values are VASP's, shifted by our DFT code's difference from it on single points in r²SCAN. The HSE06 value comes from the same code and supercells as its levels, with no dispersion forces. The rev-vdW-DF2 value comes from single points in VASP on r²SCAN's structures and spins, at each charge within 0.5 eV of the lowest in r²SCAN. HSE06's and rev-vdW-DF2's formation energies haven't been checked against measurements.", "r²SCAN+rVV10": {"program": "VASP, shifted towards our DFT code", "charge": 0, "energy_eV": -0.35}, "HSE06": {"program": "our DFT code", "charge": 0, "energy_eV": 0.17, "by_charge_with_fermi_level_at_valence_band_top_eV": {"0": 0.17}}, "rev-vdW-DF2": {"program": "VASP, shifted towards our DFT code", "charge": 0, "energy_eV": -0.49}, "agreement": {"on_the_sign": "they disagree", "spread_eV": 0.66, "spread_as_percent_of_the_mean_size": 196}}, "explaining_quantities": {"about": "These are for the first supercell, and the charges that came out stable, except those whose energy is only an estimate. Each functional relaxes from the last one's structure, and stops once it's predicted to gain under 8 meV more (16 in r²SCAN, after its first step), so distances may be a few hundredths of an Å off its own minimum, or still the last one's. One k-point can split bonds that should be equal, by as much as 6% for a soft centre in a narrow gap, and so a splitting of that size doesn't show a real distortion. A guest's move off its site may be false too. Orbitals are Kohn–Sham ones at the supercell's one k-point, which misses the band edges, and count from that functional's own valence-band top with no correction for the cell's charge, so they aren't transition levels. The nearest atoms needn't all be bonded.", "host_band_edges_on_r²SCAN+rVV10's_structure_with_the_mean_potentials_aligned": {"r²SCAN+rVV10": {"valence_band_top_eV": 0.0, "conduction_band_bottom_eV": 1.12}, "HSE06": {"valence_band_top_eV": -0.2, "conduction_band_bottom_eV": 1.3}}, "host_static_permittivity_in_r²SCAN_principal_values": [6.3, 14.6, 14.6], "r²SCAN+rVV10": {"moments_and_shares": "within VASP's atomic spheres", "by_charge": {"0": {"no_atom_moved_in_this_functional": true, "nearest_atoms_Å": {"W": [1.98, 1.99, 1.99], "Se": [2.64]}, "largest_move_of_a_host_atom_Å": 0.13, "the_cell's_moment_μB": 0, "highest_filled_orbital": {"eV": -0.24, "percent_on_the_guest": 6}, "lowest_empty_orbital": {"eV": 1.27, "percent_on_the_guest": 2}}}}, "HSE06": {"moments_and_shares": "Hirshfeld's and Voronoi's, in our DFT code", "by_charge": {"0": {"no_atom_moved_in_this_functional": true, "nearest_atoms_Å": {"W": [1.98, 1.99, 1.99], "Se": [2.63]}, "largest_move_of_a_host_atom_Å": 0.13, "the_cell's_moment_μB": 0, "highest_filled_orbital": {"eV": -0.31, "percent_on_the_guest": 2}, "lowest_empty_orbital": {"eV": 1.68, "percent_on_the_guest": 2}}}}, "DD-RSH-CAM": {"moments_and_shares": "Hirshfeld's and Voronoi's, in our DFT code", "by_charge": {"0": {"nearest_atoms_Å": {"W": [1.97, 1.98, 1.98], "Se": [2.63]}, "largest_move_of_a_host_atom_Å": 0.13, "the_cell's_moment_μB": 0, "highest_filled_orbital": {"eV": -0.29, "percent_on_the_guest": 2}, "lowest_empty_orbital": {"eV": 1.68, "percent_on_the_guest": 2}}}}}, "structure": {"host": {"relaxed_in": "r²SCAN+rVV10", "relaxed_by": "our DFT code", "cell": {"a": 3.3, "c": 13.151}, "sites": [["W", "2c", "1/3", "2/3", 0.25], ["Se", "4f", "1/3", "2/3", 0.6234]], "starting_structure": "a measured one from the Crystallography Open Database"}, "defect_in_r²SCAN+rVV10": {"supercell_vectors_Å": [[9.9, 0.0, 0.0], [4.95, 8.574, 0.0], [0.0, 0.0, 13.151]], "the_16_nearest_atoms_from_the_guest_by_charge_Å": {"0": [["W", -1.72, -0.99, 0.0], ["W", 1.72, -0.99, 0.0], ["W", 0.0, 1.99, 0.0], ["Se", 1.75, 1.01, -1.69], ["Se", 0.01, -2.01, 1.7], ["Se", 0.01, -2.02, -1.7], ["Se", -1.74, 1.02, 1.7], ["Se", 1.75, 1.01, 1.7], ["Se", -1.75, 1.02, -1.7], ["W", 3.33, 1.92, 0.0], ["W", 0.01, -3.86, 0.0], ["W", -3.34, 1.94, 0.0], ["Se", -3.3, -1.9, 1.7], ["Se", -3.3, -1.91, -1.7], ["Se", 3.33, -1.91, -1.69], ["Se", 3.33, -1.91, 1.69]]}}}, "notes": {"on all the methods": ["Charges from 0 to −2 were calculated, in a supercell of 54 atoms whose images lie 9.9 Å apart. There, at one mean-value k-point, away from Γ, VASP relaxed 34 defect structures with PBEsol, and then, with r²SCAN+rVV10, the best at each charge that the defect held. A relaxation stops, often at its first step in the second functional, once it is predicted to gain under 4 meV more in the first or 8 meV in the second (16 after its first step), and that gain is counted. One that runs out of steps may have up to 50 meV left. The size correction (after Kumagai and Oba) uses a static permittivity of 6.4 to 14.6 by axis. That correction takes the crystal as uniform, and served for the search's comparisons of sites, structures and spins in PBEsol and r²SCAN+rVV10, and for relaxation energies. For the formation energies and levels it was then replaced, in each functional and supercell, by a like correction for a Gaussian charge in a stack of dielectric slabs, one for each layer, with 0.7 Å of vacuum between them and the same overall permittivities. That includes a dipole across the nearest gap between layers, whose size was matched to the far atoms' potentials. None of the tests against measurements used the slabs. Of the structures in PBEsol, 24 began from random places, at charges of 0 and −1. Where PBEsol left other forms near the best there, the lowest few were relaxed in r²SCAN+rVV10 too. That stage found no clearly lower state that is counted.", "Each layer's mean position in its plane was held, since in a supercell one defect can make whole layers slide, as it couldn't in a large crystal. No run was made at a positive charge, since the search stops where PBEsol shows no level of the defect's own for more holes, so such a state isn't ruled out.", "Only its likeliest places and some random ones were calculated, so a lower one may have been missed.", "A guest that takes a host atom's site, and leaves that atom between the others, can count as this defect too, but the search often misses such forms. The values aren't compared with those of the two as separate defects, which may cost less.", "Only the nearest neighbours are listed, so longer bonds may be left out.", "Every value leaves out spin–orbit coupling, which in r²SCAN+rVV10 narrows the host's gap by 0.08 eV (7%).", "The host was relaxed with its symmetry kept. On a coarser k-mesh that both codes took, VASP's gap with the supercell's PAW files differs from our DFT code's in HSE06 by +0.019 eV (+1.3%), and in DD-RSH-CAM by +0.040 eV (+2.7%).", "DD-RSH-CAM's share of exact exchange comes from the electronic permittivity in r²SCAN, and wasn't made self-consistent. Fitted to the screening in the random-phase approximation on r²SCAN's bands, its inverse range is 1.36 Å⁻¹.", "The search can still miss a lower structure. In 91 settled defects of a random sample, twelve further random starting structures at each charge that they held lowered the least energy at some Fermi level by over 0.1 eV in 11, in r²SCAN's first supercell. The median of those falls was 0.4 eV (17% of the gap), and the largest 1.9 eV. Counting unstable charges too, 27 of 424 states fell by over 0.1 eV. This record's values include no such further random structures.", "To scale any error here, 0.1 eV is 6.7% of this crystal's gap in HSE06. The tests and other runs of ours that the methods' notes cite mostly used earlier builds of the programs."], "on r²SCAN+rVV10": ["Aligned by the mean electrostatic potential, HSE06's valence-band top lies 0.20 eV below r²SCAN+rVV10's, and its conduction-band bottom 0.18 eV above r²SCAN+rVV10's, whose gap is 1.12 eV with the supercell's settings. Unless it is said below, a deep level stays put while those edges move, so its depth changes by that edge's shift.", "With r²SCAN+rVV10, VASP also relaxed the states that are stable or nearly so in a larger supercell, of 114 atoms whose images lie 14.4 Å apart, and corrected them likewise. That changed their energies by −0.02 eV at 0 and −0.06 eV at −1. In that cell they and the perfect crystal were last relaxed with four k-points in place of one, which by itself changed their energies by up to 0.03 eV, except that a state with a trapped or a widely spread carrier kept one, and takes that change from a state without it. The results include those changes, while the structures are the first cell's. Any other charge takes the change of the nearest one that was repeated. Counting from the valence-band top, the first cell alone gave no level in the gap.", "The defect is neutral at every Fermi level, with no level in the gap. No negative state was found to be stable in the gap (though the crossing (0/−1) lies only 0.20 eV inside the conduction band).", "At a charge of 0, it has 3 W at 1.99 Å.", "From its element at 0 K, whatever else that would form, it costs 2.50 eV less.", "O₂ is taken as no richer than at 1000 K and 1 bar, and all else is at 0 K.", "At a charge of −1 and −2, where it isn't stable, the last carriers may be the band's own, which only so small a cell holds near the defect.", "The chemical potentials rest on energies at 0 K in r²SCAN+rVV10, by our DFT code, of the elements, the host and any competing phases, each relaxed within its symmetry and searched for lower magnetic states in small cells. Those phases were picked from lists of known and predicted crystals by earlier calculations and learned potentials' estimates, so one may have been missed. Unmeasured cells that seem to be only the host with a little of the guest weren't counted."], "on HSE06": ["Our DFT code then relaxed the perfect cell and three of the defect's structures in HSE06, on the same lattice but without dispersion forces. The perfect cell's atoms moved by up to 0.01 Å, which gained 0.04 eV, and the defect's structures were given the same moves beforehand. The valence-band top and the gap of 1.51 eV are HSE06's by our DFT code for the crystal's own cell, whose atoms were relaxed likewise, but on a k-mesh and with its symmetry kept. That widened the gap by 0.01 eV.", "At each structure's end our DFT code searched for a lower electronic state, with the net spin free. The atoms were held in that search, so it can miss a state that is lower only once they have moved. For the states that count it found none more than 0.03 eV lower.", "With r²SCAN+rVV10, VASP also relaxed the states that are stable or nearly so in a larger supercell, of 114 atoms whose images lie 14.4 Å apart, and corrected them likewise. That changed their energies by −0.02 eV at 0 and −0.06 eV at −1. In that cell they and the perfect crystal were last relaxed with four k-points in place of one, which by itself changed their energies by up to 0.03 eV, except that a state with a trapped or a widely spread carrier kept one, and takes that change from a state without it. HSE06 wasn't run in that cell, and its energies at those charges are given the same changes. Any other charge takes the change of the nearest one that was repeated.", "The defect is neutral at every Fermi level, with no level found in the gap. No positive state was found to be stable in the gap. No negative state was found to be stable in the gap (though the crossing (0/−1) lies only 0.06 eV inside the conduction band).", "Counting from the valence-band top, the study from r²SCAN+rVV10's energies, in HSE06's gap of 1.50 eV on r²SCAN's structure, has no level in the gap.", "At a charge of 0, it has 3 W at 1.98 Å.", "The defect's own relaxation in HSE06 gained 0.00 eV at 0, 0.00 eV at −1 and 0.01 eV at −2."], "on DD-RSH-CAM": ["Our DFT code then relaxed the perfect cell and three of the defect's structures in DD-RSH-CAM, on the same lattice but without dispersion forces. The perfect cell's atoms moved by up to 0.01 Å, which gained 0.02 eV, and the defect's structures were given the same moves beforehand. The valence-band top and the gap of 1.51 eV are DD-RSH-CAM's by our DFT code for the crystal's own cell, whose atoms were relaxed likewise, but on a k-mesh and with its symmetry kept. That widened the gap by 0.01 eV. DD-RSH-CAM's share of exact exchange falls from 100% at short range to 8% at long range, which is the inverse of the crystal's electronic permittivity, and is half way between at 0.4 Å. Where a band edge is made of d levels whose shell isn't full, DD-RSH-CAM's gap can be far too wide: by 1 to 3 eV in the monoxides from MnO to NiO (Liu et al., 2020, J. Phys.: Condens. Matter 32, 015502). In our tests it is 0.7 eV too wide in TiO₂, whose shell is empty, and in LiCoO₂, whose cobalt has no moment, it is 6.5 eV where HSE06 gives 4.2.", "At each structure's end our DFT code searched for a lower electronic state, with the net spin free. The atoms were held in that search, so it can miss a state that is lower only once they have moved. For the states that count it found none more than 0.03 eV lower.", "With r²SCAN+rVV10, VASP also relaxed the states that are stable or nearly so in a larger supercell, of 114 atoms whose images lie 14.4 Å apart, and corrected them likewise. That changed their energies by −0.02 eV at 0 and −0.06 eV at −1. In that cell they and the perfect crystal were last relaxed with four k-points in place of one, which by itself changed their energies by up to 0.03 eV, except that a state with a trapped or a widely spread carrier kept one, and takes that change from a state without it. DD-RSH-CAM wasn't run in that cell, and its energies at those charges are given the same changes. Any other charge takes the change of the nearest one that was repeated.", "The defect is neutral at every Fermi level, with no level found in the gap. No positive state was found to be stable in the gap. No negative state was found to be stable in the gap (though the crossing (0/−1) lies only 0.04 eV inside the conduction band).", "Counting from the valence-band top, the study from r²SCAN+rVV10's energies, in HSE06's gap of 1.5 eV, has no level in the gap.", "At a charge of 0, it has 3 W at 1.98 Å.", "The defect's own relaxation in DD-RSH-CAM gained 0.01 eV at 0, 0.01 eV at −1 and 0.01 eV at −2."]}, "run_times": ["HSE06 single point, with a search for lower states, in our DFT code (54 atoms): 921 s on 8 vCPUs (Intel Xeon).", "HSE06 relaxation, with a search for lower states, in our DFT code (54 atoms): 381 s on 8 vCPUs (AMD EPYC).", "HSE06 band edges of the host in our DFT code, 2 runs (6 atoms): 9 to 44 s each on 16 vCPUs (AMD EPYC, Intel Xeon).", "HSE06 relaxation of the host's own cell in our DFT code (6 atoms): 26 s on 8 vCPUs (Intel Xeon).", "HSE06 relaxation, with a search for lower states, in our DFT code, 3 runs (55 atoms): 28 to 46 s each on one H200.", "DD-RSH-CAM single point, with a search for lower states, in our DFT code (54 atoms): 947 s on 8 vCPUs (AMD EPYC).", "DD-RSH-CAM relaxation, with a search for lower states, in our DFT code, 4 runs (54 to 55 atoms): 438 to 2,325 s each on 8 vCPUs (AMD EPYC).", "DD-RSH-CAM band edges of the host in our DFT code, 2 runs (6 atoms): 12 to 24 s each on 16 vCPUs (AMD EPYC, Intel Xeon).", "DD-RSH-CAM relaxation of the host's own cell in our DFT code (6 atoms): 17 s on 8 vCPUs (Intel Xeon).", "HSE06 single point of a reference in our DFT code (2 atoms): 10 s on 8 vCPUs (AMD EPYC).", "r²SCAN+rVV10 single point, with a search for lower states, in our DFT code, 2 runs (54 to 55 atoms): 104 to 306 s each on 8 vCPUs (AMD EPYC, Intel Xeon).", "r²SCAN+rVV10 single point of a reference in our DFT code (2 atoms): 19 s on 8 vCPUs (AMD EPYC)."]}